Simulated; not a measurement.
{"title": "As in place of Sb, by its depth in GaSb(110)", "sort": "surface segregation", "process": "epitaxy on GaSb from the vapour, or its doping, pretreatment or contamination", "equation": "As (deep) + Sb (shallow) → As (shallow) + Sb (deep)", "surface": "GaSb(110): unreconstructed, and the face of cleavage rather than the usual one of growth. It is clean.", "series": [{"series": "surface segregation, as the crystal changes (dopant: As; its sublattice: anion sites; face: (110); cover: none)", "what_changes": "the crystal", "here": "GaSb"}, {"series": "surface segregation, as the dopant changes (its sublattice: anion sites; crystal: GaSb; face: (110); cover: none)", "what_changes": "the dopant", "here": "As"}], "method": {"slab": "The slab has 9 atomic layers, and was built at the bulk's r²SCAN+rVV10 lattice constants. Its lowest layer is held, as is the underside's ending of H. The top's reconstruction and cover were chosen, and weren't tested against others. The dopant was relaxed from the lattice's sites. No other form, such as an interstitial, was searched for. For this record DFT relaxed all but the 24 held atoms of the slab's 120 (Ga₅₄Sb₅₃AsH₁₂), in a periodic cell of 12.95 by 12.21 Å at 90° (1.58 nm²) that is 32.5 Å high.", "dft": "Plane-wave PAW DFT in our DFT code, with a cutoff of 510 eV (around which the plane waves fade out), a 2×2 mesh of k-points shifted from Γ by 0.5 and 0.5 of a step, Gaussian smearing of 0.02 eV and a dipole correction. Structures were converged on r²SCAN+rVV10's own forces, to 0.03 eV/Å unless a doubt says otherwise, by our optimiser, in which a learned potential only chooses the next point. Each energy is then a single point with a search for lower electronic states, magnetic ones included. The values in HSE06-D3(BJ), rev-vdW-DF2 and RPBE are such single points on r²SCAN+rVV10's structures, and not those methods' own minima or saddles. RPBE has no dispersion term, so can put a state that dispersion binds, as it does a large adsorbed molecule, far too high.", "search": "Each slab was relaxed by DFT from the built lattice, with no search for rebuilt forms, so a lower form may exist."}, "known_errors": ["This sort of step missed our check against measurements. Against 6 measured segregation enthalpies on Si(001) and Ge(001), r²SCAN+rVV10 was off by 0.29 eV on average (53% of their mean size), and too low in 4. On the same structures the error was 0.30 eV (53%) in HSE06-D3(BJ), 0.26 eV (47%) in rev-vdW-DF2, 0.28 eV (51%) in RPBE. Of 9 differences over 0.3 eV between those cases, r²SCAN+rVV10 had the right sign in 8, and was off by 0.39 eV (72%) on average. The references are all one laboratory's, from growth that may not have reached equilibrium, and no compound was checked.", "On our structures, mostly of non-metals, VASP's single points repeated 133 of r²SCAN+rVV10's barriers to 0.008 eV on average (1% of their mean size), and 159 reaction energies to 0.012 eV (1%). A finer k-mesh moved such values by under 0.01 eV on average (under 1%), and by 0.17 eV at most.", "Segregation energies can depend more on the k-mesh than that average, where the dopant gives a carrier. A dopant can also give its carrier to the surface's own states, and its energy then needn't have levelled off by the deep reference's layer.", "Energies are electronic ones, extrapolated to no smearing, with no zero-point, thermal or entropy terms and no spin–orbit coupling. They hold for this slab and coverage, and the slab's size wasn't varied for this case."], "values": [{"quantity": "segregation energy to the top atomic layer", "definition": "The neutral slab's energy with the As atom there, less that with it in the sixth atomic layer, so it's negative where the shallower site is favoured. There is one As atom to 158 Å² of the face, so neither state is the dilute bulk's.", "eV": {"r²SCAN+rVV10": 0.07, "HSE06-D3(BJ)": 0.02, "rev-vdW-DF2": 0.11, "RPBE": 0.11}, "agreement": "The slab's 3 methods with dispersion agree on the sign, and span 0.09 eV. RPBE, without dispersion, has the same sign as r²SCAN+rVV10."}, {"quantity": "segregation energy to the second atomic layer", "definition": "As for the value before, at this site.", "eV": {"r²SCAN+rVV10": -0.05, "HSE06-D3(BJ)": -0.06, "rev-vdW-DF2": -0.02, "RPBE": -0.02}, "agreement": "The slab's 3 methods with dispersion agree on the sign, and span 0.04 eV."}, {"quantity": "segregation energy to the third atomic layer", "definition": "As for the value before, at this site.", "eV": {"r²SCAN+rVV10": 0.04, "HSE06-D3(BJ)": 0.03, "rev-vdW-DF2": 0.05, "RPBE": 0.06}, "agreement": "The slab's 3 methods with dispersion agree on the sign, and span 0.02 eV. RPBE, without dispersion, has the same sign as r²SCAN+rVV10."}, {"quantity": "segregation energy to the fourth atomic layer", "definition": "As for the value before, at this site.", "eV": {"r²SCAN+rVV10": 0.0, "HSE06-D3(BJ)": 0.0, "rev-vdW-DF2": -0.01, "RPBE": -0.01}, "agreement": "The slab's 3 methods with dispersion span 0.01 eV."}], "states": {"about": "All of these are r²SCAN+rVV10's, unless a key names another method. An atom's number is its place in the cell, and a bonded neighbour is any atom within about 1.3 times the sum of the covalent radii, which at a saddle can be a mere contact. A slab's gap and edges are those of the whole thin slab at its k-points, surface states and underside included, so they aren't the material's own. Those points omit Γ, so they can overstate even the slab's gap, and serve only to compare states. The dipole is the whole cell's, and is positive where its positive end is on top.", "each": [{"state": "As in the top atomic layer", "formula": "Ga₅₄Sb₅₃AsH₁₂", "forms_relaxed_by_dft": 1, "bonded_neighbours_Å": {"As4": "Ga7 2.45, Ga8 2.45, Ga16 2.47"}, "bader_charges_e": {"As4": -0.63}, "gap_eV": {"r²SCAN+rVV10": 1.14, "HSE06-D3(BJ)": 1.48}, "band_edges_from_the_vacuum_eV": {"r²SCAN+rVV10": {"highest_filled": -4.9, "lowest_empty": -3.76}, "HSE06-D3(BJ)": {"highest_filled": -5.03, "lowest_empty": -3.55}}, "dipole_e_Å": 0.01, "positions_Å": "As4 2.16 4.32 24.69; Ga7 0.10 5.50 24.10; Ga8 4.22 5.50 24.10; Ga16 2.16 3.03 22.58"}, {"state": "As in the second atomic layer", "formula": "Ga₅₄Sb₅₃AsH₁₂", "forms_relaxed_by_dft": 1, "bonded_neighbours_Å": {"As20": "Ga8 2.44, Ga32 2.50, Ga22 2.51, Ga23 2.51"}, "bader_charges_e": {"As20": -0.73}, "gap_eV": {"r²SCAN+rVV10": 1.15, "HSE06-D3(BJ)": 1.48}, "band_edges_from_the_vacuum_eV": {"r²SCAN+rVV10": {"highest_filled": -4.93, "lowest_empty": -3.78}, "HSE06-D3(BJ)": {"highest_filled": -5.06, "lowest_empty": -3.57}}, "dipole_e_Å": 0.0, "positions_Å": "Ga8 4.32 5.73 23.98; As20 4.32 7.57 22.38; Ga22 2.26 9.00 22.52; Ga23 6.37 9.00 22.52; Ga32 4.32 6.08 20.37"}, {"state": "As in the third atomic layer", "formula": "Ga₅₄Sb₅₃AsH₁₂", "forms_relaxed_by_dft": 1, "bonded_neighbours_Å": {"As28": "Ga40 2.50, Ga31 2.51, Ga32 2.51, Ga16 2.51"}, "bader_charges_e": {"As28": -0.71}, "gap_eV": {"r²SCAN+rVV10": 1.17, "HSE06-D3(BJ)": 1.51}, "band_edges_from_the_vacuum_eV": {"r²SCAN+rVV10": {"highest_filled": -4.92, "lowest_empty": -3.75}, "HSE06-D3(BJ)": {"highest_filled": -5.05, "lowest_empty": -3.54}}, "dipole_e_Å": 0.01, "positions_Å": "Ga16 2.16 3.08 22.40; As28 2.16 4.49 20.32; Ga31 0.11 5.93 20.29; Ga32 4.21 5.93 20.29; Ga40 2.16 3.04 18.28"}, {"state": "As in the fourth atomic layer", "formula": "Ga₅₄Sb₅₃AsH₁₂", "forms_relaxed_by_dft": 1, "bonded_neighbours_Å": {"As44": "Ga32 2.49, Ga56 2.49, Ga47 2.50, Ga46 2.50"}, "bader_charges_e": {"As44": -0.71}, "gap_eV": {"r²SCAN+rVV10": 1.15, "HSE06-D3(BJ)": 1.49}, "band_edges_from_the_vacuum_eV": {"r²SCAN+rVV10": {"highest_filled": -4.92, "lowest_empty": -3.77}, "HSE06-D3(BJ)": {"highest_filled": -5.05, "lowest_empty": -3.57}}, "dipole_e_Å": 0.01, "positions_Å": "Ga32 4.32 6.09 20.15; As44 4.32 7.54 18.14; Ga46 2.27 8.98 18.16; Ga47 6.37 8.98 18.16; Ga56 4.32 6.09 16.11"}, {"state": "As in the sixth atomic layer", "formula": "Ga₅₄Sb₅₃AsH₁₂", "forms_relaxed_by_dft": 1, "bonded_neighbours_Å": {"As68": "Ga80 2.49, Ga56 2.49, Ga71 2.50, Ga70 2.50"}, "bader_charges_e": {"As68": -0.71}, "gap_eV": {"r²SCAN+rVV10": 1.16, "HSE06-D3(BJ)": 1.5}, "band_edges_from_the_vacuum_eV": {"r²SCAN+rVV10": {"highest_filled": -4.92, "lowest_empty": -3.76}, "HSE06-D3(BJ)": {"highest_filled": -5.05, "lowest_empty": -3.55}}, "dipole_e_Å": 0.01, "positions_Å": "Ga56 4.32 6.09 15.86; As68 4.32 7.54 13.83; Ga70 2.27 8.98 13.83; Ga71 6.37 8.98 13.83; Ga80 4.32 6.09 11.81"}]}, "run_times": ["r²SCAN+rVV10 relaxation in our DFT code, with the learned potential PET-MAD choosing the steps, 5 runs (120 atoms): 226 to 453 s each on 16 vCPUs (AMD EPYC, Intel Xeon).", "r²SCAN+rVV10 single point in our DFT code, with a search for lower electronic states, 5 runs (120 atoms): 299 to 545 s each on 16 vCPUs (AMD EPYC, AMD EPYC 9755).", "rev-vdW-DF2 single point in our DFT code, with a search for lower electronic states, 5 runs (120 atoms): 364 to 538 s each on 16 vCPUs (AMD EPYC, AMD EPYC 9755, Intel Xeon).", "RPBE single point in our DFT code, with a search for lower electronic states, 5 runs (120 atoms): 173 to 641 s each on 16 vCPUs (AMD EPYC, Intel Xeon, Intel Xeon 6975P-C).", "HSE06-D3(BJ) single point in our DFT code, with a search for lower electronic states, 5 runs (120 atoms): 1,197 to 2,544 s each on 32 vCPUs (AMD EPYC, AMD EPYC 9755, Intel Xeon)."]}